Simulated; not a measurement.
{"material": "amorphous Si₀.₇Y₀.₃O₁.₁₃N₀.₄₈ on GaN", "family": "amorphous insulators on GaN and silicon carbide", "design": {"channel": "GaN", "host": "Si", "guest": "Y", "share": 0.3, "nitrogen": 0.3}, "what": "one periodic stack of amorphous Si₀.₇Y₀.₃O₁.₁₃N₀.₄₈ and GaN(0001), with two interfaces", "formula": "Ga120Y14H18N146O57Si33", "method": "Quenched from the melt with the learned potential PET-MAD, and partly relaxed in r²SCAN with the channel's inner planes held. The barriers use this stack's line-up, HSE06 edges for the channel, and dielectric-dependent PBE0 edges for the vibrating glass. The channel is two mirrored halves, whose backs are capped with hydrogen and face each other across a gap.", "check_against_measurements": {"summary": "Barriers for holes were compared with 18 photoemission values from three groups, mostly of simple oxides on GaN. A change of insulator within one group's values was 0.63 eV off, against 1.03 eV for predicting no change, but among the metal oxides alone it was hardly better than predicting no change. Barriers for electrons failed the same check (1.6 eV off, no better than no change), and oxynitrides, the interface's own dipole and the other properties are unchecked.", "properties": {"barrier for holes": {"bar": "missed, with an error in a change of 0.63 eV, where 0.5 was allowed and predicting no change gives 1.03", "least_change_taken_as_resolved": "0.65 eV"}}, "failed": {"barrier for electrons": "an error in a change of 1.63 eV, against a bar of 0.50 and 1.60 for predicting no change"}}, "known_limit": "Against 12 measured cases on GaN and SiC, ten of this method's conduction edges were within about 0.8 eV, as often high as low. MgO's was about 3 eV too low, and that of an oxide of Al and Ti 1.5 eV too high. So a change in the barrier for electrons between insulators was no better than predicting none.", "caveats": ["By our own rule, a cell is partly crystallised if its cations' strongest Bragg peak is over half a perfect crystal's. Glassy ones have 0.15 to 0.4 of it, and some lie between.", "The hybrid's gaps of these glasses can miss those of real films by about 2 eV either way. Silica's is 9.9 eV against a measured 8.9 (Afanas'ev and Stesmans, 2000), and MgO's barriers on GaN are 2.3 eV for holes and 0.1 for electrons, against a measured 1.2 and 2.8 (Supardan and colleagues, 2019)."], "against_photoemission": "This very pair wasn't compared. In the check's SiO₂ on GaN, the barrier for holes is within 0.1 eV of the median of 2 series of measurements (whose values span 1.2 eV). Nitrogen moves the valence edge, and this design may miss by another amount.", "quench_ps": 13.8, "partly_crystallised": false, "strongest_bragg_peak_of_the_cations": 0.184, "barriers_ev": {"electrons": 2.587, "holes": 0.513}, "r2scan_gap_at_one_k_point_ev": 0.009, "largest_force_left_ev_angstrom": 0.058, "structure_from_learned_potential": {"lattice_angstrom": [[9.567, 5.524, 0.0], [-9.567, 5.524, 0.0], [0.0, 0.0, 47.102]], "sites_fractional": [["Ga", 0.0087, 0.509, 0.5938], ["Ga", 0.1768, 0.8377, 0.597], ["Ga", 0.0084, 0.0106, 0.5954], ["Ga", 0.1727, 0.3364, 0.5974], ["Ga", 0.3332, 0.6633, 0.5954], ["Ga", 0.3423, 0.1708, 0.5963], ["Ga", 0.501, 0.5011, 0.5987], ["Ga", 0.6746, 0.8377, 0.5899], ["Ga", 0.5091, 0.9994, 0.5946], ["Ga", 0.6751, 0.3388, 0.5977], ["Ga", 0.838, 0.6677, 0.5953], ["Ga", 0.8431, 0.1789, 0.5949], ["N", 0.175, 0.6742, 0.5803], ["N", 0.3429, 0.0035, 0.5823], ["N", 0.1738, 0.1705, 0.5816], ["N", 0.3387, 0.5002, 0.5819], ["N", 0.5039, 0.8305, 0.5815], ["N", 0.5103, 0.3415, 0.5826], ["N", 0.668, 0.6673, 0.5826], ["N", 0.8392, 0.0066, 0.5817], ["N", 0.6715, 0.1695, 0.5819], ["N", 0.8386, 0.505, 0.5807], ["N", 0.006, 0.8401, 0.5834], ["N", 0.0118, 0.3414, 0.5807], ["Ga", 0.1674, 0.6676, 0.5401], ["Ga", 0.3339, 0.0005, 0.541], ["Ga", 0.1683, 0.1681, 0.5408], ["Ga", 0.3337, 0.4992, 0.5411], ["Ga", 0.4987, 0.8324, 0.5398], ["Ga", 0.5018, 0.3348, 0.5415], ["Ga", 0.6658, 0.6641, 0.5404], ["Ga", 0.8356, 0.0024, 0.5398], ["Ga", 0.6673, 0.1679, 0.5408], ["Ga", 0.8335, 0.4998, 0.5403], ["Ga", 0.0014, 0.8343, 0.5413], ["Ga", 0.0028, 0.3351, 0.5402], ["N", 0.0, 0.5, 0.527], ["N", 0.1667, 0.8333, 0.527], ["N", 0.0, 0.0, 0.527], ["N", 0.1667, 0.3333, 0.527], ["N", 0.3333, 0.6667, 0.527], ["N", 0.3333, 0.1667, 0.527], ["N", 0.5, 0.5, 0.527], ["N", 0.6667, 0.8333, 0.527], ["N", 0.5, 0.0, 0.527], ["N", 0.6667, 0.3333, 0.527], ["N", 0.8333, 0.6667, 0.527], ["N", 0.8333, 0.1667, 0.527], ["Ga", 0.0, 0.5, 0.4854], ["Ga", 0.1667, 0.8333, 0.4854], ["Ga", 0.0, 0.0, 0.4854], ["Ga", 0.1667, 0.3333, 0.4854], ["Ga", 0.3333, 0.6667, 0.4854], ["Ga", 0.3333, 0.1667, 0.4854], ["Ga", 0.5, 0.5, 0.4854], ["Ga", 0.6667, 0.8333, 0.4854], ["Ga", 0.5, 0.0, 0.4854], ["Ga", 0.6667, 0.3333, 0.4854], ["Ga", 0.8333, 0.6667, 0.4854], ["Ga", 0.8333, 0.1667, 0.4854], ["N", 0.1667, 0.6667, 0.4718], ["N", 0.3333, 1.0, 0.4718], ["N", 0.1667, 0.1667, 0.4718], ["N", 0.3333, 0.5, 0.4718], ["N", 0.5, 0.8333, 0.4718], ["N", 0.5, 0.3333, 0.4718], ["N", 0.6667, 0.6667, 0.4718], ["N", 0.8333, 1.0, 0.4718], ["N", 0.6667, 0.1667, 0.4718], ["N", 0.8333, 0.5, 0.4718], ["N", 0.0, 0.8333, 0.4718], ["N", 1.0, 0.3333, 0.4718], ["Ga", 0.1667, 0.6667, 0.4303], ["Ga", 0.3333, 1.0, 0.4303], ["Ga", 0.1667, 0.1667, 0.4303], ["Ga", 0.3333, 0.5, 0.4303], ["Ga", 0.5, 0.8333, 0.4303], ["Ga", 0.5, 0.3333, 0.4303], ["Ga", 0.6667, 0.6667, 0.4303], ["Ga", 0.8333, 1.0, 0.4303], ["Ga", 0.6667, 0.1667, 0.4303], ["Ga", 0.8333, 0.5, 0.4303], ["Ga", 0.0, 0.8333, 0.4303], ["Ga", 1.0, 0.3333, 0.4303], ["N", 0.0, 0.5, 0.4167], ["N", 0.1667, 0.8333, 0.4167], ["N", 0.0, 0.0, 0.4167], ["N", 0.1667, 0.3333, 0.4167], ["N", 0.3333, 0.6667, 0.4167], ["N", 0.3333, 0.1667, 0.4167], ["N", 0.5, 0.5, 0.4167], ["N", 0.6667, 0.8333, 0.4167], ["N", 0.5, 0.0, 0.4167], ["N", 0.6667, 0.3333, 0.4167], ["N", 0.8333, 0.6667, 0.4167], ["N", 0.8333, 0.1667, 0.4167], ["Ga", 0.0, 0.5, 0.3751], ["Ga", 0.1667, 0.8333, 0.3751], ["Ga", 0.0, 0.0, 0.3751], ["Ga", 0.1667, 0.3333, 0.3751], ["Ga", 0.3333, 0.6667, 0.3751], ["Ga", 0.3333, 0.1667, 0.3751], ["Ga", 0.5, 0.5, 0.3751], ["Ga", 0.6667, 0.8333, 0.3751], ["Ga", 0.5, 0.0, 0.3751], ["Ga", 0.6667, 0.3333, 0.3751], ["Ga", 0.8333, 0.6667, 0.3751], ["Ga", 0.8333, 0.1667, 0.3751], ["N", 0.1667, 0.6667, 0.3615], ["N", 0.3333, 1.0, 0.3615], ["N", 0.1667, 0.1667, 0.3615], ["N", 0.3333, 0.5, 0.3615], ["N", 0.5, 0.8333, 0.3615], ["N", 0.5, 0.3333, 0.3615], ["N", 0.6667, 0.6667, 0.3615], ["N", 0.8333, 1.0, 0.3615], ["N", 0.6667, 0.1667, 0.3615], ["N", 0.8333, 0.5, 0.3615], ["N", 0.0, 0.8333, 0.3615], ["N", 1.0, 0.3333, 0.3615], ["H", 0.3333, 1.0, 0.3399], ["H", 0.1667, 0.1667, 0.3399], ["H", 0.3333, 0.5, 0.3399], ["H", 0.5, 0.8333, 0.3399], ["H", 0.6667, 0.6667, 0.3399], ["H", 0.6667, 0.1667, 0.3399], ["H", 0.8333, 0.5, 0.3399], ["H", 0.0, 0.8333, 0.3399], ["H", 1.0, 0.3333, 0.3399], ["Ga", 1.0, 0.5011, 0.9975], ["Ga", 0.1648, 0.8323, 0.0019], ["Ga", 0.9938, 0.9979, 0.9983], ["Ga", 0.1688, 0.3382, 0.9977], ["Ga", 0.3377, 0.6673, 0.0006], ["Ga", 0.3277, 0.1629, 0.9971], ["Ga", 0.4983, 0.4977, 0.0036], ["Ga", 0.6647, 0.8361, 0.0044], ["Ga", 0.4999, 0.0045, 0.9962], ["Ga", 0.6633, 0.3339, 0.0042], ["Ga", 0.8265, 0.6658, 0.9985], ["Ga", 0.8341, 0.1696, 0.9984], ["N", 0.1682, 0.6654, 0.0126], ["N", 0.3325, 0.0003, 0.0125], ["N", 0.1618, 0.1648, 0.0118], ["N", 0.3338, 0.5015, 0.0149], ["N", 0.4971, 0.8382, 0.0137], ["N", 0.4926, 0.3287, 0.0152], ["N", 0.6638, 0.6658, 0.0147], ["N", 0.8347, 0.0045, 0.0141], ["N", 0.6647, 0.1656, 0.0135], ["N", 0.8343, 0.5038, 0.0133], ["N", 0.9965, 0.833, 0.0138], ["N", 0.002, 0.337, 0.0128], ["Ga", 0.1665, 0.6657, 0.0547], ["Ga", 0.3344, 0.0011, 0.0542], ["Ga", 0.1662, 0.1665, 0.0538], ["Ga", 0.3325, 0.4996, 0.0556], ["Ga", 0.4986, 0.8345, 0.0551], ["Ga", 0.498, 0.3318, 0.056], ["Ga", 0.6672, 0.6662, 0.0559], ["Ga", 0.8355, 0.0023, 0.0553], ["Ga", 0.6663, 0.1649, 0.0548], ["Ga", 0.835, 0.5017, 0.0549], ["Ga", 0.9992, 0.8338, 0.0549], ["Ga", 0.0007, 0.334, 0.0541], ["N", 0.0, 0.5, 0.0687], ["N", 0.1667, 0.8333, 0.0687], ["N", 0.0, 0.0, 0.0687], ["N", 0.1667, 0.3333, 0.0687], ["N", 0.3333, 0.6667, 0.0687], ["N", 0.3333, 0.1667, 0.0687], ["N", 0.5, 0.5, 0.0687], ["N", 0.6667, 0.8333, 0.0687], ["N", 0.5, 0.0, 0.0687], ["N", 0.6667, 0.3333, 0.0687], ["N", 0.8333, 0.6667, 0.0687], ["N", 0.8333, 0.1667, 0.0687], ["Ga", 0.0, 0.5, 0.1103], ["Ga", 0.1667, 0.8333, 0.1103], ["Ga", 0.0, 0.0, 0.1103], ["Ga", 0.1667, 0.3333, 0.1103], ["Ga", 0.3333, 0.6667, 0.1103], ["Ga", 0.3333, 0.1667, 0.1103], ["Ga", 0.5, 0.5, 0.1103], ["Ga", 0.6667, 0.8333, 0.1103], ["Ga", 0.5, 0.0, 0.1103], ["Ga", 0.6667, 0.3333, 0.1103], ["Ga", 0.8333, 0.6667, 0.1103], ["Ga", 0.8333, 0.1667, 0.1103], ["N", 0.1667, 0.6667, 0.1239], ["N", 0.3333, 1.0, 0.1239], ["N", 0.1667, 0.1667, 0.1239], ["N", 0.3333, 0.5, 0.1239], ["N", 0.5, 0.8333, 0.1239], ["N", 0.5, 0.3333, 0.1239], ["N", 0.6667, 0.6667, 0.1239], ["N", 0.8333, 1.0, 0.1239], ["N", 0.6667, 0.1667, 0.1239], ["N", 0.8333, 0.5, 0.1239], ["N", 0.0, 0.8333, 0.1239], ["N", 1.0, 0.3333, 0.1239], ["Ga", 0.1667, 0.6667, 0.1654], ["Ga", 0.3333, 1.0, 0.1654], ["Ga", 0.1667, 0.1667, 0.1654], ["Ga", 0.3333, 0.5, 0.1654], ["Ga", 0.5, 0.8333, 0.1654], ["Ga", 0.5, 0.3333, 0.1654], ["Ga", 0.6667, 0.6667, 0.1654], ["Ga", 0.8333, 1.0, 0.1654], ["Ga", 0.6667, 0.1667, 0.1654], ["Ga", 0.8333, 0.5, 0.1654], ["Ga", 0.0, 0.8333, 0.1654], ["Ga", 1.0, 0.3333, 0.1654], ["N", 0.0, 0.5, 0.179], ["N", 0.1667, 0.8333, 0.179], ["N", 0.0, 0.0, 0.179], ["N", 0.1667, 0.3333, 0.179], ["N", 0.3333, 0.6667, 0.179], ["N", 0.3333, 0.1667, 0.179], ["N", 0.5, 0.5, 0.179], ["N", 0.6667, 0.8333, 0.179], ["N", 0.5, 0.0, 0.179], ["N", 0.6667, 0.3333, 0.179], ["N", 0.8333, 0.6667, 0.179], ["N", 0.8333, 0.1667, 0.179], ["Ga", 0.0, 0.5, 0.2206], ["Ga", 0.1667, 0.8333, 0.2206], ["Ga", 0.0, 0.0, 0.2206], ["Ga", 0.1667, 0.3333, 0.2206], ["Ga", 0.3333, 0.6667, 0.2206], ["Ga", 0.3333, 0.1667, 0.2206], ["Ga", 0.5, 0.5, 0.2206], ["Ga", 0.6667, 0.8333, 0.2206], ["Ga", 0.5, 0.0, 0.2206], ["Ga", 0.6667, 0.3333, 0.2206], ["Ga", 0.8333, 0.6667, 0.2206], ["Ga", 0.8333, 0.1667, 0.2206], ["N", 0.1667, 0.6667, 0.2341], ["N", 0.3333, 1.0, 0.2341], ["N", 0.1667, 0.1667, 0.2341], ["N", 0.3333, 0.5, 0.2341], ["N", 0.5, 0.8333, 0.2341], ["N", 0.5, 0.3333, 0.2341], ["N", 0.6667, 0.6667, 0.2341], ["N", 0.8333, 1.0, 0.2341], ["N", 0.6667, 0.1667, 0.2341], ["N", 0.8333, 0.5, 0.2341], ["N", 0.0, 0.8333, 0.2341], ["N", 1.0, 0.3333, 0.2341], ["H", 0.3333, 1.0, 0.2558], ["H", 0.1667, 0.1667, 0.2558], ["H", 0.3333, 0.5, 0.2558], ["H", 0.5, 0.8333, 0.2558], ["H", 0.6667, 0.6667, 0.2558], ["H", 0.6667, 0.1667, 0.2558], ["H", 0.8333, 0.5, 0.2558], ["H", 0.0, 0.8333, 0.2558], ["H", 1.0, 0.3333, 0.2558], ["O", 0.5361, 0.3292, 0.9178], ["O", 0.5116, 0.9346, 0.7531], ["N", 0.8568, 0.4278, 0.7856], ["O", 0.0966, 0.1668, 0.7336], ["O", 0.6276, 0.475, 0.7825], ["O", 0.5395, 0.7582, 0.6626], ["Si", 0.2608, 0.5236, 0.7142], ["O", 0.5953, 0.2292, 0.7632], ["N", 0.2535, 0.2705, 0.7847], ["O", 0.0268, 0.8044, 0.9168], ["Si", 0.2218, 0.1076, 0.7977], ["N", 0.195, 0.1098, 0.8342], ["N", 0.3212, 0.6959, 0.7234], ["O", 0.2004, 0.3175, 0.6356], ["O", 0.3265, 0.0427, 0.7955], ["O", 0.2346, 0.1105, 0.8962], ["N", 0.4744, 0.4939, 0.6409], ["Y", 0.1256, 0.6623, 0.9242], ["O", 0.9896, 0.5114, 0.9584], ["Si", 0.905, 0.2944, 0.7864], ["N", 0.9405, 0.4447, 0.8986], ["N", 0.8274, 0.7025, 0.9587], ["O", 0.163, 0.6647, 0.6806], ["O", 0.6013, 0.017, 0.6836], ["Si", 0.9986, 0.336, 0.8875], ["O", 0.377, 0.8279, 0.8184], ["N", 0.984, 0.7387, 0.803], ["Si", 0.8392, 0.4767, 0.874], ["O", 0.0403, 0.324, 0.7668], ["Si", 0.4304, 0.2917, 0.7106], ["O", 0.0007, 0.0313, 0.6354], ["Si", 0.9553, 0.5784, 0.8067], ["O", 0.2877, 0.4394, 0.7414], ["N", 0.7146, 0.8156, 0.9145], ["Si", 0.9531, 0.7606, 0.8839], ["Y", 0.5403, 0.044, 0.7957], ["O", 0.8236, 0.9665, 0.7306], ["N", 0.9107, 0.4959, 0.8408], ["O", 0.5968, 0.2695, 0.816], ["O", 0.8366, 0.1887, 0.9605], ["Si", 0.9129, 0.102, 0.6513], ["O", 0.7135, 0.9415, 0.8649], ["Y", 0.8033, 0.3294, 0.939], ["N", 0.7214, 0.3556, 0.6363], ["O", 0.673, 0.8468, 0.9657], ["O", 0.7665, 0.1469, 0.7861], ["Si", 0.3355, 0.3137, 0.6485], ["N", 0.2092, 0.3661, 0.9591], ["Si", 0.9969, 0.8224, 0.9503], ["Si", 0.6726, 0.3588, 0.7854], ["Si", 0.8763, 0.3628, 0.6451], ["N", 0.955, 0.1504, 0.6861], ["O", 0.5236, 0.9678, 0.6334], ["Si", 0.2307, 0.7697, 0.7079], ["O", 0.131, 0.8152, 0.9624], ["N", 0.8762, 0.7641, 0.7472], ["Y", 0.5551, 0.5061, 0.8891], ["N", 0.1296, 0.5982, 0.8124], ["Si", 0.7858, 0.8293, 0.9465], ["O", 0.5014, 0.0021, 0.9572], ["Si", 0.7091, 0.0783, 0.8729], ["Si", 0.974, 0.0489, 0.7128], ["Si", 0.4096, 0.603, 0.6553], ["Si", 0.7394, 0.8219, 0.8787], ["Y", 0.2024, 0.8725, 0.8306], ["O", 0.3371, 0.2911, 0.6834], ["N", 0.9735, 0.9669, 0.9551], ["Si", 0.3011, 0.1649, 0.8643], ["O", 0.3719, 0.6543, 0.961], ["Y", 0.1461, 0.1741, 0.9329], ["O", 0.1173, 0.4313, 0.8617], ["Si", 0.9641, 0.7765, 0.717], ["Si", 0.3069, 0.6666, 0.8075], ["Y", 0.4212, 0.0562, 0.6626], ["Y", 0.6229, 0.1244, 0.7253], ["Si", 0.9446, 0.292, 0.7012], ["O", 0.0897, 0.774, 0.8684], ["N", 0.3616, 0.187, 0.6353], ["O", 0.644, 0.3493, 0.9653], ["N", 0.017, 0.9336, 0.6997], ["Y", 0.7025, 0.511, 0.663], ["O", 0.6252, 0.0702, 0.9019], ["O", 0.3686, 0.6794, 0.7757], ["O", 0.8781, 0.3581, 0.6795], ["N", 0.3477, 0.1797, 0.9568], ["Y", 0.5265, 0.8509, 0.9312], ["O", 0.0952, 0.7519, 0.7254], ["Si", 0.5774, 0.2133, 0.849], ["O", 0.37, 0.3382, 0.8627], ["O", 0.9943, 0.3173, 0.8174], ["Y", 0.4661, 0.5234, 0.7769], ["N", 0.0135, 0.5196, 0.6336], ["O", 0.3296, 0.8302, 0.9138], ["O", 0.7577, 0.957, 0.6469], ["O", 0.6259, 0.6821, 0.8631], ["O", 0.5314, 0.2375, 0.6966], ["O", 0.0726, 0.2772, 0.9065], ["O", 0.4047, 0.5388, 0.9159], ["O", 0.8397, 0.238, 0.7271], ["Y", 0.4045, 0.0596, 0.9154], ["Y", 0.0016, 0.8423, 0.6564], ["Si", 0.9405, 0.8316, 0.7813], ["O", 0.8187, 0.6785, 0.6337], ["Si", 0.0399, 0.4615, 0.8354], ["N", 0.5817, 0.7218, 0.7465], ["O", 0.677, 0.3405, 0.8701], ["O", 0.9057, 0.8697, 0.8729], ["O", 0.8732, 0.666, 0.6907], ["N", 0.1818, 0.8214, 0.6366], ["Si", 0.4988, 0.3301, 0.9509], ["Si", 0.6055, 0.9249, 0.658], ["Si", 0.4575, 0.77, 0.7476], ["O", 0.8014, 0.853, 0.7852], ["O", 0.0977, 0.4203, 0.709], ["O", 0.3449, 0.5293, 0.6856], ["N", 0.3023, 0.6363, 0.6346], ["O", 0.638, 0.1051, 0.8444], ["N", 0.4179, 0.109, 0.8621], ["N", 0.8887, 0.2208, 0.6332], ["Si", 0.7568, 0.8244, 0.7508], ["O", 0.8673, 0.2083, 0.8715], ["N", 0.8119, 0.6009, 0.8864], ["Y", 0.2132, 0.3275, 0.8318], ["O", 0.3464, 0.5476, 0.8177], ["Si", 0.1606, 0.2889, 0.7572], ["Si", 0.3559, 0.5046, 0.9484], ["Si", 0.1658, 0.661, 0.6462], ["O", 0.0766, 0.9908, 0.7821], ["O", 0.3271, 0.9302, 0.699], ["O", 0.492, 0.4769, 0.962]]}, "structure_after_r2scan": {"lattice_angstrom": [[9.567, 5.524, 0.0], [-9.567, 5.524, 0.0], [0.0, 0.0, 47.102]], "sites_fractional": [["Ga", 0.0039, 0.5042, 0.5933], ["Ga", 0.1713, 0.834, 0.597], ["Ga", 0.0038, 0.0075, 0.5955], ["Ga", 0.1687, 0.3321, 0.597], ["Ga", 0.3283, 0.6604, 0.5957], ["Ga", 0.3387, 0.1674, 0.5964], ["Ga", 0.4956, 0.4982, 0.5989], ["Ga", 0.6714, 0.8365, 0.5911], ["Ga", 0.5038, 0.9961, 0.5944], ["Ga", 0.6712, 0.336, 0.5967], ["Ga", 0.8319, 0.6643, 0.5952], ["Ga", 0.8387, 0.1748, 0.5943], ["N", 0.1703, 0.6706, 0.5806], ["N", 0.338, 0.9997, 0.5824], ["N", 0.1699, 0.1669, 0.5817], ["N", 0.3343, 0.4979, 0.5821], ["N", 0.5002, 0.8276, 0.5819], ["N", 0.506, 0.3393, 0.5828], ["N", 0.6633, 0.6651, 0.5829], ["N", 0.8359, 0.0042, 0.5816], ["N", 0.6672, 0.1662, 0.5819], ["N", 0.8356, 0.5028, 0.5807], ["N", 0.0012, 0.8369, 0.5836], ["N", 0.0078, 0.3378, 0.5808], ["Ga", 0.1671, 0.6675, 0.5401], ["Ga", 0.3333, 0.0001, 0.541], ["Ga", 0.1676, 0.1674, 0.5407], ["Ga", 0.3334, 0.4991, 0.5411], ["Ga", 0.4986, 0.832, 0.54], ["Ga", 0.5011, 0.3347, 0.5414], ["Ga", 0.6651, 0.6643, 0.5406], ["Ga", 0.8349, 0.0017, 0.5398], ["Ga", 0.6666, 0.1673, 0.5406], ["Ga", 0.8332, 0.4999, 0.5401], ["Ga", 0.0008, 0.834, 0.5413], ["Ga", 0.0024, 0.3346, 0.5401], ["N", 0.0, 0.5, 0.527], ["N", 0.1667, 0.8333, 0.527], ["N", 0.0, 0.0, 0.527], ["N", 0.1667, 0.3333, 0.527], ["N", 0.3333, 0.6667, 0.527], ["N", 0.3333, 0.1667, 0.527], ["N", 0.5, 0.5, 0.527], ["N", 0.6667, 0.8333, 0.527], ["N", 0.5, 0.0, 0.527], ["N", 0.6667, 0.3333, 0.527], ["N", 0.8333, 0.6667, 0.527], ["N", 0.8333, 0.1667, 0.527], ["Ga", 0.0, 0.5, 0.4854], ["Ga", 0.1667, 0.8333, 0.4854], ["Ga", 0.0, 0.0, 0.4854], ["Ga", 0.1667, 0.3333, 0.4854], ["Ga", 0.3333, 0.6667, 0.4854], ["Ga", 0.3333, 0.1667, 0.4854], ["Ga", 0.5, 0.5, 0.4854], ["Ga", 0.6667, 0.8333, 0.4854], ["Ga", 0.5, 0.0, 0.4854], ["Ga", 0.6667, 0.3333, 0.4854], ["Ga", 0.8333, 0.6667, 0.4854], ["Ga", 0.8333, 0.1667, 0.4854], ["N", 0.1667, 0.6667, 0.4718], ["N", 0.3333, 1.0, 0.4718], ["N", 0.1667, 0.1667, 0.4718], ["N", 0.3333, 0.5, 0.4718], ["N", 0.5, 0.8333, 0.4718], ["N", 0.5, 0.3333, 0.4718], ["N", 0.6667, 0.6667, 0.4718], ["N", 0.8333, 1.0, 0.4718], ["N", 0.6667, 0.1667, 0.4718], ["N", 0.8333, 0.5, 0.4718], ["N", 0.0, 0.8333, 0.4718], ["N", 1.0, 0.3333, 0.4718], ["Ga", 0.1667, 0.6667, 0.4303], ["Ga", 0.3333, 1.0, 0.4303], ["Ga", 0.1667, 0.1667, 0.4303], ["Ga", 0.3333, 0.5, 0.4303], ["Ga", 0.5, 0.8333, 0.4303], ["Ga", 0.5, 0.3333, 0.4303], ["Ga", 0.6667, 0.6667, 0.4303], ["Ga", 0.8333, 1.0, 0.4303], ["Ga", 0.6667, 0.1667, 0.4303], ["Ga", 0.8333, 0.5, 0.4303], ["Ga", 0.0, 0.8333, 0.4303], ["Ga", 1.0, 0.3333, 0.4303], ["N", 0.0, 0.5, 0.4167], ["N", 0.1667, 0.8333, 0.4167], ["N", 0.0, 0.0, 0.4167], ["N", 0.1667, 0.3333, 0.4167], ["N", 0.3333, 0.6667, 0.4167], ["N", 0.3333, 0.1667, 0.4167], ["N", 0.5, 0.5, 0.4167], ["N", 0.6667, 0.8333, 0.4167], ["N", 0.5, 0.0, 0.4167], ["N", 0.6667, 0.3333, 0.4167], ["N", 0.8333, 0.6667, 0.4167], ["N", 0.8333, 0.1667, 0.4167], ["Ga", 0.0, 0.5, 0.3751], ["Ga", 0.1667, 0.8333, 0.3751], ["Ga", 0.0, 0.0, 0.3751], ["Ga", 0.1667, 0.3333, 0.3751], ["Ga", 0.3333, 0.6667, 0.3751], ["Ga", 0.3333, 0.1667, 0.3751], ["Ga", 0.5, 0.5, 0.3751], ["Ga", 0.6667, 0.8333, 0.3751], ["Ga", 0.5, 0.0, 0.3751], ["Ga", 0.6667, 0.3333, 0.3751], ["Ga", 0.8333, 0.6667, 0.3751], ["Ga", 0.8333, 0.1667, 0.3751], ["N", 0.1667, 0.6667, 0.3615], ["N", 0.3333, 1.0, 0.3615], ["N", 0.1667, 0.1667, 0.3615], ["N", 0.3333, 0.5, 0.3615], ["N", 0.5, 0.8333, 0.3615], ["N", 0.5, 0.3333, 0.3615], ["N", 0.6667, 0.6667, 0.3615], ["N", 0.8333, 1.0, 0.3615], ["N", 0.6667, 0.1667, 0.3615], ["N", 0.8333, 0.5, 0.3615], ["N", 0.0, 0.8333, 0.3615], ["N", 1.0, 0.3333, 0.3615], ["H", 0.3333, 1.0, 0.3399], ["H", 0.1667, 0.1667, 0.3399], ["H", 0.3333, 0.5, 0.3399], ["H", 0.5, 0.8333, 0.3399], ["H", 0.6667, 0.6667, 0.3399], ["H", 0.6667, 0.1667, 0.3399], ["H", 0.8333, 0.5, 0.3399], ["H", 0.0, 0.8333, 0.3399], ["H", 1.0, 0.3333, 0.3399], ["Ga", 0.9988, 0.4995, 0.997], ["Ga", 0.1637, 0.8303, 0.0014], ["Ga", 0.9926, 0.996, 0.9987], ["Ga", 0.1677, 0.3347, 0.9992], ["Ga", 0.3374, 0.6643, 0.0003], ["Ga", 0.3257, 0.1611, 0.9982], ["Ga", 0.4988, 0.4962, 0.0041], ["Ga", 0.6636, 0.8348, 0.005], ["Ga", 0.4986, 0.0025, 0.9969], ["Ga", 0.6627, 0.332, 0.0044], ["Ga", 0.8261, 0.6654, 0.999], ["Ga", 0.8332, 0.1665, 0.9991], ["N", 0.1679, 0.6636, 0.0121], ["N", 0.331, 0.9982, 0.0128], ["N", 0.1603, 0.1622, 0.0127], ["N", 0.3339, 0.4997, 0.0151], ["N", 0.4952, 0.8355, 0.0139], ["N", 0.4925, 0.3272, 0.0154], ["N", 0.6632, 0.6646, 0.0151], ["N", 0.8341, 0.0023, 0.0146], ["N", 0.6645, 0.1643, 0.0137], ["N", 0.8339, 0.5024, 0.0131], ["N", 0.9965, 0.8317, 0.014], ["N", 0.0015, 0.3361, 0.0128], ["Ga", 0.1664, 0.6655, 0.0544], ["Ga", 0.3339, 0.0005, 0.0544], ["Ga", 0.1657, 0.1659, 0.0543], ["Ga", 0.3326, 0.4998, 0.0558], ["Ga", 0.4981, 0.8341, 0.0552], ["Ga", 0.4981, 0.3316, 0.0561], ["Ga", 0.6671, 0.6661, 0.0561], ["Ga", 0.8354, 0.002, 0.0555], ["Ga", 0.6662, 0.1648, 0.0549], ["Ga", 0.835, 0.5016, 0.0548], ["Ga", 0.9993, 0.8338, 0.055], ["Ga", 0.0004, 0.3341, 0.0542], ["N", 0.0, 0.5, 0.0687], ["N", 0.1667, 0.8333, 0.0687], ["N", 0.0, 0.0, 0.0687], ["N", 0.1667, 0.3333, 0.0687], ["N", 0.3333, 0.6667, 0.0687], ["N", 0.3333, 0.1667, 0.0687], ["N", 0.5, 0.5, 0.0687], ["N", 0.6667, 0.8333, 0.0687], ["N", 0.5, 0.0, 0.0687], ["N", 0.6667, 0.3333, 0.0687], ["N", 0.8333, 0.6667, 0.0687], ["N", 0.8333, 0.1667, 0.0687], ["Ga", 0.0, 0.5, 0.1103], ["Ga", 0.1667, 0.8333, 0.1103], ["Ga", 0.0, 0.0, 0.1103], ["Ga", 0.1667, 0.3333, 0.1103], ["Ga", 0.3333, 0.6667, 0.1103], ["Ga", 0.3333, 0.1667, 0.1103], ["Ga", 0.5, 0.5, 0.1103], ["Ga", 0.6667, 0.8333, 0.1103], ["Ga", 0.5, 0.0, 0.1103], ["Ga", 0.6667, 0.3333, 0.1103], ["Ga", 0.8333, 0.6667, 0.1103], ["Ga", 0.8333, 0.1667, 0.1103], ["N", 0.1667, 0.6667, 0.1239], ["N", 0.3333, 1.0, 0.1239], ["N", 0.1667, 0.1667, 0.1239], ["N", 0.3333, 0.5, 0.1239], ["N", 0.5, 0.8333, 0.1239], ["N", 0.5, 0.3333, 0.1239], ["N", 0.6667, 0.6667, 0.1239], ["N", 0.8333, 1.0, 0.1239], ["N", 0.6667, 0.1667, 0.1239], ["N", 0.8333, 0.5, 0.1239], ["N", 0.0, 0.8333, 0.1239], ["N", 1.0, 0.3333, 0.1239], ["Ga", 0.1667, 0.6667, 0.1654], ["Ga", 0.3333, 1.0, 0.1654], ["Ga", 0.1667, 0.1667, 0.1654], ["Ga", 0.3333, 0.5, 0.1654], ["Ga", 0.5, 0.8333, 0.1654], ["Ga", 0.5, 0.3333, 0.1654], ["Ga", 0.6667, 0.6667, 0.1654], ["Ga", 0.8333, 1.0, 0.1654], ["Ga", 0.6667, 0.1667, 0.1654], ["Ga", 0.8333, 0.5, 0.1654], ["Ga", 0.0, 0.8333, 0.1654], ["Ga", 1.0, 0.3333, 0.1654], ["N", 0.0, 0.5, 0.179], ["N", 0.1667, 0.8333, 0.179], ["N", 0.0, 0.0, 0.179], ["N", 0.1667, 0.3333, 0.179], ["N", 0.3333, 0.6667, 0.179], ["N", 0.3333, 0.1667, 0.179], ["N", 0.5, 0.5, 0.179], ["N", 0.6667, 0.8333, 0.179], ["N", 0.5, 0.0, 0.179], ["N", 0.6667, 0.3333, 0.179], ["N", 0.8333, 0.6667, 0.179], ["N", 0.8333, 0.1667, 0.179], ["Ga", 0.0, 0.5, 0.2206], ["Ga", 0.1667, 0.8333, 0.2206], ["Ga", 0.0, 0.0, 0.2206], ["Ga", 0.1667, 0.3333, 0.2206], ["Ga", 0.3333, 0.6667, 0.2206], ["Ga", 0.3333, 0.1667, 0.2206], ["Ga", 0.5, 0.5, 0.2206], ["Ga", 0.6667, 0.8333, 0.2206], ["Ga", 0.5, 0.0, 0.2206], ["Ga", 0.6667, 0.3333, 0.2206], ["Ga", 0.8333, 0.6667, 0.2206], ["Ga", 0.8333, 0.1667, 0.2206], ["N", 0.1667, 0.6667, 0.2341], ["N", 0.3333, 1.0, 0.2341], ["N", 0.1667, 0.1667, 0.2341], ["N", 0.3333, 0.5, 0.2341], ["N", 0.5, 0.8333, 0.2341], ["N", 0.5, 0.3333, 0.2341], ["N", 0.6667, 0.6667, 0.2341], ["N", 0.8333, 1.0, 0.2341], ["N", 0.6667, 0.1667, 0.2341], ["N", 0.8333, 0.5, 0.2341], ["N", 0.0, 0.8333, 0.2341], ["N", 1.0, 0.3333, 0.2341], ["H", 0.3333, 1.0, 0.2558], ["H", 0.1667, 0.1667, 0.2558], ["H", 0.3333, 0.5, 0.2558], ["H", 0.5, 0.8333, 0.2558], ["H", 0.6667, 0.6667, 0.2558], ["H", 0.6667, 0.1667, 0.2558], ["H", 0.8333, 0.5, 0.2558], ["H", 0.0, 0.8333, 0.2558], ["H", 1.0, 0.3333, 0.2558], ["O", 0.5267, 0.3161, 0.918], ["O", 0.4903, 0.9155, 0.7533], ["N", 0.8337, 0.4057, 0.7856], ["O", 0.0741, 0.1484, 0.7335], ["O", 0.6071, 0.4568, 0.7832], ["O", 0.5246, 0.7475, 0.6628], ["Si", 0.2385, 0.5058, 0.7145], ["O", 0.5729, 0.2091, 0.7632], ["N", 0.231, 0.2485, 0.7844], ["O", 0.0174, 0.802, 0.9166], ["Si", 0.1996, 0.0855, 0.7972], ["N", 0.1758, 0.0868, 0.8339], ["N", 0.2958, 0.6764, 0.7243], ["O", 0.189, 0.3088, 0.6354], ["O", 0.304, 0.0199, 0.7949], ["O", 0.2214, 0.0979, 0.8958], ["N", 0.4623, 0.4852, 0.6417], ["Y", 0.1133, 0.6571, 0.9225], ["O", 0.9865, 0.5038, 0.9577], ["Si", 0.8818, 0.2729, 0.7865], ["N", 0.9183, 0.4273, 0.8977], ["N", 0.8235, 0.7019, 0.9594], ["O", 0.1433, 0.6528, 0.6809], ["O", 0.5837, 0.002, 0.6835], ["Si", 0.9901, 0.3287, 0.8883], ["O", 0.3574, 0.8081, 0.8189], ["N", 0.9562, 0.716, 0.8029], ["Si", 0.8235, 0.4669, 0.8735], ["O", 0.018, 0.303, 0.7672], ["Si", 0.4137, 0.2807, 0.71], ["O", 0.9859, 0.0205, 0.6359], ["Si", 0.9325, 0.5574, 0.8059], ["O", 0.2645, 0.4205, 0.7415], ["N", 0.7123, 0.8195, 0.9155], ["Si", 0.9433, 0.7557, 0.8838], ["Y", 0.5176, 0.0239, 0.7956], ["O", 0.8016, 0.9496, 0.7311], ["N", 0.8946, 0.4823, 0.8408], ["O", 0.5755, 0.2495, 0.8156], ["O", 0.8369, 0.1798, 0.9611], ["Si", 0.8959, 0.0891, 0.6513], ["O", 0.6843, 0.9225, 0.8665], ["Y", 0.7961, 0.3138, 0.939], ["N", 0.7164, 0.3541, 0.6356], ["O", 0.669, 0.8451, 0.9665], ["O", 0.744, 0.1248, 0.787], ["Si", 0.3231, 0.3042, 0.6485], ["N", 0.2155, 0.3547, 0.9607], ["Si", 0.9921, 0.8208, 0.9503], ["Si", 0.6505, 0.339, 0.7851], ["Si", 0.8647, 0.3523, 0.6454], ["N", 0.9301, 0.1324, 0.6863], ["O", 0.5051, 0.9574, 0.6334], ["Si", 0.2095, 0.7537, 0.7089], ["O", 0.1252, 0.8108, 0.9621], ["N", 0.8521, 0.7441, 0.7469], ["Y", 0.5395, 0.4795, 0.8862], ["N", 0.1104, 0.5816, 0.8119], ["Si", 0.7815, 0.8283, 0.9472], ["O", 0.4957, 0.9991, 0.9581], ["Si", 0.703, 0.0704, 0.8745], ["Si", 0.9505, 0.031, 0.7129], ["Si", 0.3955, 0.5909, 0.656], ["Si", 0.7259, 0.8121, 0.8797], ["Y", 0.1741, 0.8446, 0.828], ["O", 0.3163, 0.2775, 0.6833], ["N", 0.9711, 0.9658, 0.9559], ["Si", 0.2846, 0.145, 0.8631], ["O", 0.3726, 0.6444, 0.9607], ["Y", 0.1368, 0.1675, 0.9314], ["O", 0.1013, 0.4175, 0.8614], ["Si", 0.9424, 0.7595, 0.717], ["Si", 0.2884, 0.6473, 0.8076], ["Y", 0.3975, 0.0365, 0.6632], ["Y", 0.5989, 0.1052, 0.7253], ["Si", 0.9216, 0.2751, 0.7015], ["O", 0.0792, 0.7651, 0.8688], ["N", 0.3536, 0.1794, 0.6356], ["O", 0.6388, 0.338, 0.9654], ["N", 0.9943, 0.9163, 0.6999], ["Y", 0.6858, 0.5014, 0.6632], ["O", 0.6211, 0.0707, 0.9035], ["O", 0.353, 0.6621, 0.7761], ["O", 0.859, 0.3445, 0.6795], ["N", 0.3398, 0.1776, 0.9578], ["Y", 0.5236, 0.8519, 0.9318], ["O", 0.0735, 0.7362, 0.7259], ["Si", 0.5655, 0.2047, 0.849], ["O", 0.3497, 0.318, 0.8613], ["O", 0.9712, 0.2979, 0.8179], ["Y", 0.4474, 0.505, 0.776], ["N", 0.0049, 0.5085, 0.6337], ["O", 0.3209, 0.8211, 0.9148], ["O", 0.7391, 0.9472, 0.6447], ["O", 0.6149, 0.669, 0.865], ["O", 0.5091, 0.219, 0.6964], ["O", 0.0768, 0.3013, 0.9109], ["O", 0.3991, 0.5139, 0.9155], ["O", 0.8167, 0.2226, 0.7274], ["Y", 0.3951, 0.0517, 0.914], ["Y", 0.9848, 0.8319, 0.6566], ["Si", 0.9147, 0.8101, 0.7811], ["O", 0.8064, 0.6667, 0.6338], ["Si", 0.0221, 0.4454, 0.835], ["N", 0.5592, 0.7023, 0.7455], ["O", 0.6548, 0.3435, 0.8687], ["O", 0.8919, 0.8618, 0.8727], ["O", 0.854, 0.6503, 0.6905], ["N", 0.1683, 0.8121, 0.637], ["Si", 0.4956, 0.3232, 0.951], ["Si", 0.588, 0.9135, 0.6573], ["Si", 0.4363, 0.7514, 0.7476], ["O", 0.7758, 0.8313, 0.7851], ["O", 0.0762, 0.4029, 0.7087], ["O", 0.3273, 0.5175, 0.6861], ["N", 0.2893, 0.6279, 0.6353], ["O", 0.6443, 0.1131, 0.8466], ["N", 0.4084, 0.0977, 0.8628], ["N", 0.8775, 0.2124, 0.6333], ["Si", 0.7334, 0.8054, 0.7505], ["O", 0.8696, 0.1802, 0.8758], ["N", 0.8038, 0.5945, 0.8873], ["Y", 0.1903, 0.3045, 0.8308], ["O", 0.3246, 0.5266, 0.818], ["Si", 0.1385, 0.2691, 0.7572], ["Si", 0.3603, 0.4974, 0.9482], ["Si", 0.1544, 0.6542, 0.6468], ["O", 0.0523, 0.9681, 0.7825], ["O", 0.3091, 0.9147, 0.7005], ["O", 0.4928, 0.4714, 0.9626]]}, "definitions": "The barrier for holes is the channel's valence edge less the insulator's, and that for electrons is the insulator's conduction edge less the channel's. By our own rule, the glass's valence edge passes over one filled level for every 20 anions, which in oxides usually puts it 0.2 to 0.7 eV under the highest, and with nitrogen can put it further. Its conduction edge passes over up to as many empty levels that are spread over fewer than ten atoms.", "run_times": ["r²SCAN and HSE06 on the channel's crystal (4 atoms): 11 s on 16 vCPUs (Intel Xeon).", "melt, quench and vibrations of the glass with PET-MAD, 6 runs (115 atoms): 2,592 to 3,062 s each on 4 vCPUs (AMD EPYC).", "r²SCAN relaxation of the glass in the DFT code, 6 runs (115 atoms): 196 to 542 s each on 16 vCPUs (Intel Xeon).", "levels of the glass in the DFT code, once with HSE06 and twice with dielectric-dependent PBE0, 6 runs (115 atoms): 278 to 469 s each on 16 vCPUs (Intel Xeon).", "melt and quench of the insulator on the channel with PET-MAD, 10 runs (298 atoms): 813 to 1,959 s each on 16 vCPUs (AMD EPYC, Intel Xeon).", "r²SCAN relaxation of the stack in the DFT code, 10 runs (388 atoms): 328 to 979 s each on 16 vCPUs (Intel Xeon)."]}